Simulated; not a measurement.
{"formula": "BiHgCl3", "space_group": "P-1", "property": "electric field gradients and quadrupole couplings", "method": {"name": "r²SCAN+rVV10", "program": "dft", "known_error": "These runs use's own PAW data, which differ from the ground state's."}, "notes": ["Spin–orbit coupling is left out, which can move the gradients at and beside Bi and Hg. In our tests it moved some heavy elements' by next to nothing, and Bi's in Bi₂Se₃ by over half.", "We haven't compared a gradient at Hg with measurement, so the known error doesn't cover it.", "The remaining notes are on the crystal's structure and ground state.", "Without spin–orbit coupling, the gap in r²SCAN+rVV10 of a compound of Pb, Bi or Po can be far wider than the real one, as it is in PbTe and Bi₂Te₃.", "With spin–orbit coupling a gap in r²SCAN+rVV10 is usually too narrow, so it needn't be nearer the real one than the gap without."], "caution": "Some of these results are doubtful; see the notes after them.", "values": {"sites": {"Bi": {"Vzz_1e21_V_per_m2": -70.9, "asymmetry": 0.12, "Vzz_axis": "towards a neighbouring Hg", "isotope": "209Bi", "quadrupole_coupling_size_MHz": 723, "highest_NQR_line_MHz": 120}, "Hg": {"Vzz_1e21_V_per_m2": -26.6, "asymmetry": 0.43, "isotope": "201Hg", "quadrupole_coupling_size_MHz": 249, "highest_NQR_line_MHz": 128}, "Cl1": {"Vzz_1e21_V_per_m2": 7.42, "asymmetry": 0.54, "isotope": "35Cl", "quadrupole_coupling_size_MHz": 14.7, "highest_NQR_line_MHz": 7.68}, "Cl2": {"Vzz_1e21_V_per_m2": -11.4, "asymmetry": 0.99, "isotope": "35Cl", "quadrupole_coupling_size_MHz": 22.5, "highest_NQR_line_MHz": 12.9}, "Cl3": {"Vzz_1e21_V_per_m2": 12.3, "asymmetry": 0.64, "isotope": "35Cl", "quadrupole_coupling_size_MHz": 24.4, "highest_NQR_line_MHz": 13.0}}}, "structure": {"cell": {"a": 5.789, "b": 7.096, "c": 7.617, "alpha": 72.46, "beta": 76.55, "gamma": 64.75}, "sites": [["Bi", "2i", 0.1932, 0.1867, 0.687], ["Hg", "2i", 0.2485, 0.456, 0.8686], ["Cl", "2i", 0.2554, 0.7814, 0.963], ["Cl", "2i", 0.2915, 0.4678, 0.3907], ["Cl", "2i", 0.7015, 0.0072, 0.6549]], "relaxed_in": "r²SCAN+rVV10", "starting_structure": "a calculated one from the Open Quantum Materials Database"}, "ground_state": {"method": "r²SCAN+rVV10", "program": "dft", "energy_above_hull_meV_per_atom": 46, "magnetic_order": "none"}, "notes_on_the_results": {"notes": ["The gradients are for atoms at rest. Vzz is the tensor's principal value of largest size. A coupling is the size of eQVzz/h, for the isotope's tabulated quadrupole moment Q (Stone, IAEA, INDC(NDS)-0833, 2021, and for Bi arXiv:2503.19488). A site's number counts its element's sites in the structure's order.", "By Löwdin's projections in the DFT code, Bi's p orbital along the axis of Vzz holds 0.96 electrons, and the two across it 0.59 each on average. These counts move charge from anions to cations, so they compare only between sites with like neighbours, and to about 0.03 electron. In our tests such counts followed large changes of a gradient, but not always those of about 10%.", "Where the asymmetry is near 1, Vzz's sign and axis say little.", "The remaining notes are on the crystal's structure and ground state.", "The crystal's relaxation moved far from the starting structure.", "The crystal's strongest bonds, judged by their lengths, formed layers before its relaxation, and now form a three-dimensional network."]}, "run_times": {"this_property": ["r²SCAN+rVV10 single point with electric field gradients (10 atoms, 180 k-points): 2.6 min on 4 vCPUs (Intel Xeon).", "r²SCAN+rVV10 single point (10 atoms, 180 k-points): 27 s on 16 vCPUs (Intel Xeon).", "Together these used 18 vCPU-minutes."]}}